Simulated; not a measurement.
{"formula": "Mn2FeCo2IrAl2", "space_group": "P-4m2", "property": "electric field gradients and quadrupole couplings", "method": {"name": "r²SCAN", "program": "dft", "known_error": "In our tests on 74 crystals, none a known magnet or with a U, 83 quadrupole couplings lay typically 10% from the measured ones, but small ones can be far off, and in four salts with nearly degenerate d orbitals Fe's Mössbauer splittings were mostly 1.6 to 3 times too large."}, "notes": ["Spin–orbit coupling is left out, which can move the gradients at and beside Ir. In our tests it moved some heavy elements' by next to nothing, and Bi's in Bi₂Se₃ by over half.", "The gradients are those of the magnetic state, whose order, uneven filling of the orbitals or slight distortion can give a site a gradient or an asymmetry that the structure's symmetry forbids.", "The remaining notes are on the crystal's structure and ground state.", "r²SCAN puts the magnetic metals Cr, Fe and Co too low in energy beside many of their compounds, so one that has been made can seem unstable, most of all where that element is among its competing phases.", "r²SCAN can give a metal moments that are too large, or that the real one lacks, and can choose the wrong order."], "caution": "Some of these results are doubtful; see the notes after them.", "structure": {"cell": {"a": 4.12, "c": 5.847}, "sites": [["Mn", "2g", 0, 0.5, 0.2414], ["Fe", "1a", 0, 0, 0], ["Co", "1b", 0.5, 0.5, 0], ["Co", "1d", 0, 0, 0.5], ["Ir", "1c", 0.5, 0.5, 0.5], ["Al", "2g", 0, 0.5, 0.7498]], "relaxed_in": "r²SCAN", "starting_structure": "a calculated one from the Open Quantum Materials Database"}, "values": {"sites": null}, "ground_state": {"method": "r²SCAN", "program": "dft", "energy_above_hull_meV_per_atom": 129, "magnetic_order": "ferrimagnetic"}, "notes_on_the_results": {"notes": ["The gradients are for atoms at rest. Vzz is the tensor's principal value of largest size, in 10²¹ V/m², and η its asymmetry. C_Q is the size of eQVzz/h, for ¹⁹¹Ir, which has spin 3/2 and Q = +816 mb (Stone, IAEA, INDC(NDS)-0833, 2021). A site's number counts its element's sites in the structure's order. None is given as a value, since a gradient at Ir didn't settle.", "The gradient at Ir didn't settle, since its Vzz of about −1.92 changes by 0.96 on a coarser mesh of k-points.", "Vzz at other sites: Mn +2.29 (with η = 0.94, so of unsure sign), Fe −0.31, Co1 −2.15, Co2 +2.56, Al −0.61. Vzz at Fe and Al is unsure, since it changes much with the k-points.", "At another element's site that isn't called unsure, a coarser mesh of k-points may change the gradient by up to a quarter, or by 0.04 × 10²¹ V/m² where it is small."]}, "run_times": {"this_property": ["r²SCAN single point with electric field gradients, 2 runs (8 atoms, spin-polarised, 800 eV cutoff): 2.5 min (1,792 k-points) and 5.4 min (3,920 k-points) on 16 vCPUs (AMD EPYC)."]}}